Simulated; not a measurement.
{"formula": "CsNaCeO3", "space_group": "P2_1/m", "property": "spin–orbit splittings at the band edges", "method": {"name": "r²SCAN with spin–orbit coupling", "program": "dft", "known_error": "In our tests on 11 semiconductors with no atom heavier than tellurium, r²SCAN's split-off energies were typically 5% under the measured ones (in Carrier and Wei, arXiv:cond-mat/0403409), while its gaps are usually too narrow, and its spin splittings have had only one test against measurement (Sakano et al., arXiv:1205.3005)."}, "notes": ["The bands, and so the gap, were made self-consistent with spin–orbit coupling, with no atom moved.", "The crystal has an inversion, which with time reversal keeps every level twofold, so no band's spins are split.", "Coordinates of k are in the reciprocal axes of the conventional cell.", "The remaining notes are on the crystal's structure and ground state.", "The gap in r²SCAN is typically 20 to 30% too narrow, by our tests."], "values": {"r²SCAN_gap_without_the_coupling_eV": 2.51, "r²SCAN_gap_with_the_coupling_eV": 2.41, "valence_top_at": "zone-boundary point k = (0, 0, 0.5)", "conduction_bottom_at": "zone-boundary point k = (0.5, 0, −0.5)", "valence_spin_splitting_meV": 0, "valence_spin_splitting_coefficient_α_eV_Å": 0, "conduction_spin_splitting_meV": 0, "conduction_spin_splitting_coefficient_α_eV_Å": 0}, "structure": {"cell": {"a": 7.28, "b": 3.672, "c": 9.654, "beta": 108.87}, "sites": [["Cs", "2e", 0.1346, 0.25, 0.1886], ["Na", "2e", 0.8403, 0.25, 0.451], ["Ce", "2e", 0.3742, 0.25, 0.8329], ["O", "2e", 0.0894, 0.25, 0.6737], ["O", "2e", 0.5498, 0.25, 0.2716], ["O", "2e", 0.6718, 0.25, 0.0209]], "relaxed_in": "r²SCAN", "starting_structure": "a calculated one from the Alexandria database"}, "ground_state": {"method": "r²SCAN", "program": "dft", "energy_above_hull_meV_per_atom": 60, "magnetic_order": "none"}, "notes_on_the_results": {"notes": ["Without the coupling, neither edge is a threefold level that lies clear of the other bands, so no split-off energy is given."]}, "run_times": {"this_property": ["r²SCAN+SOC single point with band energies (12 atoms, 36 k-points, with a search for the band edges over many further k-points): 11 s on 16 vCPUs (Intel Xeon)."]}}